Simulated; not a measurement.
{"formula": "Ba2Pt4SnSb3", "space_group": "P-4m2", "property": "orbital make-up of the electronic states", "method": {"name": "r²SCAN, with Löwdin's projections of the states", "program": "our DFT code", "known_error": "In our tests on 61 crystals, our DFT code and VASP agreed within 0.05 eV on a centre and 1 point on a share nine times in ten, but another choice of orbitals often changes a share by 10 to 60% of itself, and typically moves a centre by 0.1 eV, or by 0.3 for an early metal's d and 0.7 for a metal's p."}, "notes": ["Our DFT code projects the states on free atoms' orbitals, made orthogonal by Löwdin's method, and our own script averages over energy, so counts and shares are approximate.", "A shell's centre is the mean energy of the middle 80% of its filled states, over all its element's atoms, and its marks are the means around their 10% and 90% points. Its count includes its share of the bonds, so a formally empty shell has one too.", "Energies are from the Fermi level, and states are counted down to −12 eV, or −17 for Ba 5p, Sn 5s, Sn 5p, Sb 5s and Sb 5p. A shell may have gaps between its marks, so its centre is a mean and needn't be a level. Weight in a distant band can pull a mark far out, and the centre too.", "Densities of states are of both spins, and are converged to about 5%, except beside narrow peaks and in dips. Those at the Fermi level are averaged over about 0.1 eV, so beside a steep edge they take in its tail.", "The rest of the states lies in shells that aren't named, such as most elements' outer s, or in no orbital, as between the atoms. Most metals' empty p shells aren't projected on, so their neighbours' counts and shares take in part of that weight.", "The empty d shell of Ba is projected on for the shares, and not for the counts.", "The d shell of Ba is wide enough to take in part of the neighbours' states, so its weight at the Fermi level can be too high.", "These states are calculated without spin–orbit coupling, which would split Ba 5p, Pt 5d, Sb 5p and Sn 5p."], "structure": {"cell": {"a": 4.767, "c": 10.666}, "sites": [["Ba", "2g", 0, 0.5, 0.245], ["Pt", "1a", 0, 0, 0], ["Pt", "1b", 0.5, 0.5, 0], ["Pt", "2g", 0, 0.5, 0.6218], ["Sn", "1c", 0.5, 0.5, 0.5], ["Sb", "1d", 0, 0, 0.5], ["Sb", "2g", 0, 0.5, 0.8771]], "relaxed_in": "r²SCAN", "starting_structure": "a calculated one from the Alexandria database"}, "values": {"filled_shells": {"Ba 5p": {"electrons_per_atom": 6.0, "centre_eV": -13.45, "lower_mark_eV": -13.6, "upper_mark_eV": -12.4}, "Pt 5d": {"electrons_per_atom": 9.2, "centre_eV": -3.37, "lower_mark_eV": -5.0, "upper_mark_eV": -1.6}, "Sn 5s": {"electrons_per_atom": 1.6, "centre_eV": -7.44, "lower_mark_eV": -9.6, "upper_mark_eV": -1.8}, "Sn 5p": {"electrons_per_atom": 2.9, "centre_eV": -3.24, "lower_mark_eV": null, "upper_mark_eV": -0.5}, "Sb 5s": {"electrons_per_atom": 1.7, "centre_eV": -9.89, "lower_mark_eV": -11.3, "upper_mark_eV": -3.7}, "Sb 5p": {"electrons_per_atom": 3.6, "centre_eV": -3.71, "lower_mark_eV": -6.2, "upper_mark_eV": -0.6}}, "states_at_the_fermi_level_per_eV_per_atom": 0.47, "mean_states_per_eV_per_atom_in_ranges_from_the_fermi_level": {"−1.5 to 0 eV": 0.55, "−0.3 to 0 eV": 0.51, "0 to 0.3 eV": 0.47, "0 to 1.5 eV": 0.36}, "shares_at_the_fermi_level_percent": {"Sb 5p": 30, "Pt 5d": 29, "Ba 5d": 20, "Sn 5p": 8, "Sb 5s": 3, "Sn 5s": 2, "the rest": 8}, "states_at_the_fermi_level_per_eV_per_atom_of_its_element": {"Ba 5d": 0.47, "Pt 5d": 0.35, "Sn 5s": 0.092, "Sn 5p": 0.36, "Sb 5s": 0.049, "Sb 5p": 0.48}}, "ground_state": {"method": "r²SCAN", "program": "our DFT code", "energy_above_hull_meV_per_atom": 11, "magnetic_order": "none"}, "notes_on_the_results": {"notes": ["Part of Sn 5p lies far down, among the s bands, which pull its lower mark down to −7.8 eV, so that isn't given as a value.", "Within 1.5 eV of the Fermi level the density of states, per eV and atom and averaged over about 0.1 eV, is highest (0.79) at −1.15 eV. Within 1.5 eV of the Fermi level it is lowest (0.25) at +1.25 eV."]}, "run_times": {"this_property": ["Our DFT code, r²SCAN single point with density of states, 2 runs (10 atoms, 256 k-points, 1,372-point k-mesh for the density of states): 42 to 43 s each on 16 vCPUs (AMD EPYC).", "Of these, the runs added for the analysis of the shells (methods run: r²SCAN) used 11 vCPU-minutes.", "Of these, the runs added for the analysis of the Fermi level (methods run: r²SCAN) used 11 vCPU-minutes.", "A calculation may also rest on runs that weren't added for it."]}}